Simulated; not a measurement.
{"formula": "AsTeS3", "space_group": "P2_1/c", "property": "surface energy and band edges", "of": {"face": "(0 1 0)", "termination": "S, with As at 1.35 Å beneath it as cut"}, "method": {"name": "r²SCAN+rVV10 on a slab", "program": "dft"}, "notes": ["The cut breaks no bond between nearest neighbours.", "The slab is bare and stoichiometric. A learned potential (PET-OMat) chose its cut and starting positions, from which r²SCAN+rVV10 relaxed it.", "The values leave out spin–orbit coupling."], "caution": "Some of these results are doubtful; see the notes after them.", "structure": {"cell": {"a": 3.569, "b": 16.459, "c": 9.016, "beta": 91.26}, "sites": [["As", "4e", 0.2515, 0.1237, 0.4737], ["Te", "4e", 0.2913, 0.5839, 0.6313], ["S", "4e", 0.2465, 0.7059, 0.9482], ["S", "4e", 0.2528, 0.029, 0.6586], ["S", "4e", 0.2747, 0.0949, 0.0657]], "relaxed_in": "r²SCAN+rVV10", "starting_structure": "a calculated one from the Alexandria database", "slab": {"atoms": 20, "thickness_A": 16.5, "surface_cell": {"a": 3.57, "b": 9.02, "gamma": 91.3}}}, "values": {"surface_energy_J_per_m2": null, "ionisation_energy_eV": null, "electron_affinity_eV": null}, "ground_state": {"method": "r²SCAN+rVV10", "program": "dft", "energy_above_hull_meV_per_atom": 113, "magnetic_order": "none"}, "notes_on_the_results": {"notes": ["More than 3.5 Å below the face, neighbouring atoms move 0.5 Å against each other as the slab relaxes, so it may no longer be a piece of this crystal. So its figures are unreliable, and none is given as a value.", "The remaining notes are on the crystal's structure and ground state.", "In r²SCAN+rVV10, a gap as narrow as this crystal's is often half the real one, or less."], "on_the_method": {"known_error": "None applies, since it gives no value."}}, "run_times": {"this_property": ["The learned potential PET-OMat, first guess at the structure, which DFT may not use (20 atoms): 8 s on 4 vCPUs (Intel Xeon).", "The learned potential PET-OMat, screening and relaxations of candidate slabs, 3 runs (at most 128 atoms): from 2.9 min (1 face) to 11 min (13 faces) on 16 vCPUs, summing to 17 min.", "r²SCAN+rVV10 relaxation in a fixed cell, 10 runs (cell with vacuum): from 43 s (20 atoms, 21 k-points, 16 steps) to 14 min (60 atoms, 22 k-points, 28 steps) on 16 vCPUs (AMD EPYC), summing to 36 min.", "r²SCAN+rVV10 single point, 15 runs: from 9 s (20 atoms, 96 k-points) to 2.6 min (60 atoms, 48 k-points, cell with vacuum) on 16 vCPUs (AMD EPYC), summing to 17 min.", "HSE06 single point with band energies (20 atoms, 28 k-points, bands at 4 k-points): 30 s on 32 vCPUs (AMD EPYC).", "HSE06 single point with band energies (20 atoms, 28 k-points, bands at 5 k-points): 41 s on 32 vCPUs (AMD EPYC).", "r²SCAN+rVV10 single point with band energies (20 atoms, 32 k-points, bands at 1 k-point): 7 s on 16 vCPUs (AMD EPYC).", "HSE06 single point, 2 runs (40 atoms, cell with vacuum): 2.0 min (6 k-points) and 3.2 min (12 k-points) on 16 vCPUs (AMD EPYC).", "Together these used 21 vCPU-hours.", "These runs were for 4 cuts of its faces together."]}}